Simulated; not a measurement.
{"formula": "Pb2Hg4O(NO3)6", "space_group": "Fd-3m", "property": "band gap under pressure", "method": {"name": "r²SCAN, from cells of slightly less and more volume with the shape and atoms relaxed, at 0 K", "program": "dft", "known_error": "In our tests of r²SCAN on nine mostly stiff crystals without moments, the gap's dE/d ln V was on average 1.0 eV from the measured one and its dE/dP 7 meV per GPa, though a soft crystal's error per GPa can be many times that."}, "notes": ["The slopes leave out spin–orbit coupling, which can change them.", "The remaining notes are on the crystal's structure and ground state.", "The gap in r²SCAN is typically 20 to 30% too narrow, by our tests."], "caution": "Some of these results are doubtful; see the notes after them.", "structure": {"origin_choice": 2, "cell": {"a": 15.53}, "sites": [["Pb", "16c", 0, 0, 0], ["Hg", "32e", 0.4539, 0.4539, 0.4539], ["N", "48f", 0.3622, 0.125, 0.125], ["O", "8b", 0.375, 0.375, 0.375], ["O", "48f", 0.2811, 0.125, 0.125], ["O", "96g", 0.0755, 0.0755, 0.8477]], "relaxed_in": "r²SCAN", "starting_structure": "a calculated one from the Materials Project"}, "values": {"gap_slope_with_pressure_meV_per_GPa": null, "gap_slope_with_log_volume_eV": null, "least_direct_gap_slope_with_log_volume_eV": -9.2, "hydrostatic_bulk_modulus_GPa": 40.7}, "ground_state": {"method": "r²SCAN", "program": "dft", "energy_above_hull_meV_per_atom": 0, "band_gap_eV": 2.51, "band_gap_with_spin_orbit_eV": 2.46, "magnetic_order": "none"}, "notes_on_the_results": {"notes": ["With 2% less and more volume (steps of 0.02 in ln V), and the shape and atoms relaxed, the pressure changes by +0.86 and −0.77 GPa, which is a bulk modulus of 40.7 GPa.", "The r²SCAN gap changes by +160 meV when squeezed and by −180 meV when stretched. Those make no single slope, as the top of the valence bands moves to another k-point when stretched. The squeezed side alone gives a dE/d ln V of −7.98 eV and the stretched side −9.01, and neither counts as a result.", "The least direct gap changes by +185 meV when squeezed and by −183 meV when stretched, so its dE/d ln V is −9.20 eV and its dE/dP is 226.0 meV per GPa."]}, "run_times": {"this_property": ["r²SCAN relaxation in a fixed cell, 3 runs (62 atoms, 4×4×4 k-mesh): from 24 s (1 step) to 38 s (4 steps) on 16 vCPUs (AMD EPYC), summing to 97 s.", "r²SCAN single point with band energies, 3 runs (62 atoms, bands at 16 k-points): from 16 s to 18 s (both of those: 16 k-points) on 16 vCPUs (AMD EPYC), summing to 51 s.", "Together these used 39 vCPU-minutes."]}}